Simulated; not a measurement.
{"formula": "Na4Ac3ScS8", "space_group": "R-3m", "property": "relaxed structure and formation energy", "method": {"name": "r²SCAN+rVV10", "program": "dft", "known_error": "On compounds with a large volume per atom in our tests, it missed measured formation enthalpies by 0.06 eV per atom and volumes by 1.7% on average."}, "notes": ["A learned potential took the relaxation's first steps, and DFT finished it. No distortion of lower symmetry was looked for, except any that an order of spins or orbitals brings, so the crystal may be unstable against one.", "The values with spin–orbit coupling rest on a further run, with no atom moved. All the others leave it out.", "The hull is built from a list of measured and predicted phases of these elements, in the same method. Most of those were relaxed by a learned potential and then loosely by DFT, which in a few left the potential's cell as it was.", "In our tests the cohesive energies of 22 transition metals missed by 0.4 eV per atom on average, and a compound carries its elements' errors in proportion.", "A label such as Na1 counts that element's sites, in the structure's order.", "The formation energy is relative to bcc Na, hcp Sc (ferromagnetic in r²SCAN+rVV10, unlike the real metal; the moments lower that metal by about 40 meV per Sc atom), fcc Ac and orthorhombic S₈.", "Our list of phases has no other structure of this formula, so none was compared.", "Actinium has no stable isotope, so this crystal is radioactive.", "The gap in r²SCAN+rVV10 is typically 20 to 30% too narrow, by our tests."], "caution": "Some of these results are doubtful; see the notes after them.", "values": {"formation_energy_eV_per_atom": -2.034, "energy_above_hull_meV_per_atom": 57, "cohesive_energy_eV_per_atom": 4.84, "band_gap_eV": 2.52, "density_g_per_cm3": 4.42, "volume_Å3_per_atom": 25.25, "magnetic_order": "none", "formation_energy_with_spin_orbit_eV_per_atom": -2.033, "band_gap_with_spin_orbit_eV": 2.43, "dimensions_of_bonding": 3, "is_polar": false, "nearest_neighbours_Å": {"Sc–S": 2.7, "Na–S": 2.92, "Ac–S": 2.94}, "neighbours": {"Na1": "6 S at 3.17 Å [NaS₆ octahedron]", "Na2": "6 S (4 at 2.92 and 2 at 2.93 Å) [NaS₆ octahedron, angles 82 to 98°]", "Sc": "6 S at 2.70 Å [ScS₆ octahedron]", "Ac": "6 S (2 at 2.94 and 4 at 2.97 Å) [AcS₆ octahedron, angles 79 to 101°]", "S1": "3 Na at 2.93 Å and 3 Ac at 2.94 Å", "S2": "1 Sc at 2.70 Å, 3 Na (2 at 2.92 and 1 at 3.17 Å) and 2 Ac at 2.97 Å"}, "lowest_mixture_of_other_formulas": [{"formula": "NaAcS2", "space_group": "I4_1/amd", "share_of_atoms": 0.75, "formation_energy_eV_per_atom": -2.11, "structure_is_by_analogy": true}, {"formula": "NaScS2", "space_group": "R-3m", "share_of_atoms": 0.25, "formation_energy_eV_per_atom": -2.034, "structure_is_from": "the Materials Project"}], "energy_above_that_mixture_meV_per_atom": 57}, "structure": {"cell": {"a": 8.406, "c": 19.805}, "sites": [["Na", "3a", 0, 0, 0], ["Na", "9e", 0.5, 0, 0], ["Sc", "3b", 0, 0, 0.5], ["Ac", "9d", 0.5, 0, 0.5], ["S", "6c", 0, 0, 0.2506], ["S", "18h", 0.1523, 0.8477, 0.5776]], "relaxed_in": "r²SCAN+rVV10", "before_relaxation": {"source": "a calculated one from the Alexandria database", "space_group": "R-3m", "cell": {"a": 8.455, "c": 20.144}, "sites": [["Na", "3a", 0, 0, 0], ["Na", "9e", 0.5, 0, 0], ["Sc", "3b", 0, 0, 0.5], ["Ac", "9d", 0.5, 0, 0.5], ["S", "6c", 0, 0, 0.2487], ["S", "18h", 0.1527, 0.8473, 0.5761]]}}, "notes_on_the_results": {"notes": ["Through its 6 S, Na1 shares edges with 6 Na and 6 Ac, and corners with 6 Sc. Through its 6 S, Na2 shares edges with 6 Na, 2 Sc and 4 Ac, and corners with 6 Ac. Through its 6 S, Sc shares edges with 6 Na and 6 Ac, and corners with 6 Na. Through its 6 S, Ac shares edges with 6 Na, 2 Sc and 4 Ac, and corners with 6 Na.", "No moments survive from a start with parallel spins.", "Whether the band gap is direct is left open, since the calculated cell is nearly 4 copies of a smaller one, whose bands it folds together."]}, "run_times": {"relaxation_and_ground_state": ["The learned potential PET-MAD, first guess at the structure, which DFT may not use (16 atoms): 14 s on 4 vCPUs (AMD EPYC).", "r²SCAN+rVV10 single point, 3 runs (16 atoms): from 49 s (16 k-points) to 85 s (3×3×3 k-mesh, spin-polarised) on 4 vCPUs (Intel Xeon), summing to 3.2 min.", "r²SCAN+rVV10 relaxation (16 atoms, 3×3×3 k-mesh, 5 steps): 76 s on 16 vCPUs (Intel Xeon).", "r²SCAN+rVV10 single point with band energies, 2 runs (16 atoms, 3×3×3 k-mesh): 19 s (bands at 36 k-points) and 20 s (bands at 25 k-points) on 16 vCPUs (Intel Xeon).", "r²SCAN+rVV10+SOC single point with band energies (16 atoms, 16 k-points, bands at 9 k-points): 57 s on 16 vCPUs (Intel Xeon).", "Together these used 60 vCPU-minutes."]}}